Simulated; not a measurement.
{"formula": "Nb4VSn2", "space_group": "R-3m", "property": "optical response and colour of a metal", "method": {"name": "r²SCAN", "program": "dft", "known_error": "In our tests on 21 metals, its reflectance near 633 nm missed the measured one by 4 percentage points in the median, but by 19 to 28 in copper, TiN and AuAl₂, and in an earlier test by 38 in VN."}, "notes": ["The spectrum is that of independent particles, without local fields or spin–orbit coupling. The free electrons' damping isn't calculated, but taken as 0.1 eV. The transitions between bands are smeared by 0.1 eV, and their lifetimes, which would smooth peaks and dips, are left out.", "A reflectance is a flat surface's at normal incidence, and the colour is that of its mirror reflection in daylight. They and ε are means over polarisations. The film is free-standing and has that mean ε, and the sunlight is AM1.5G. The sphere is far smaller than the wavelength, and a value for a range is a mean over photon energy. The dip is the lowest clear local minimum from 390 to 750 nm, and its place is only rough.", "These are the figures of the magnetic order that is given, and can change much with that order. The plasma energy and colour can be far off if the moments are false.", "The lowest plasmon is taken as the first energy at which ε₁ rises through zero with an ε₂ under 2, or under 5 if that zero is sharp. The strongest peak of energy loss can lie far higher. Over 8 eV ε₁ often grazes zero, so the plasmon can be many eV wide, and another zero could have counted. Its energy hasn't been tested against measurement.", "The remaining notes are on the crystal's structure and ground state.", "r²SCAN can give a metal moments that are too large, or that the real one lacks, and can choose the wrong order."], "structure": {"cell": {"a": 4.733, "c": 20.046}, "sites": [["Nb", "6c", 0, 0, 0.1343], ["Nb", "6c", 0, 0, 0.4311], ["V", "3a", 0, 0, 0], ["Sn", "6c", 0, 0, 0.2787]], "relaxed_in": "r²SCAN", "starting_structure": "a calculated one from the Alexandria database"}, "values": {"unscreened_plasma_energy_of_free_electrons_eV": 2.7, "least_unscreened_plasma_energy_over_polarisations_eV": 2.44, "polarisation_of_plasmon_and_onset": "across c", "lowest_plasmon_eV": 18.69, "interband_onset_eV": null, "reflectance_percent": {"450 nm": 52, "550 nm": 54, "633 nm": 56, "650 nm": 56}, "permittivity_at_633_nm": {"ε1": 5.8, "ε2": 27}, "dip_in_reflectance": {"wavelength_nm": 420, "reflectance_percent": 51}, "interband_ε2": {"0.5 eV": 56, "0.75 eV": 41, "1 eV": 36, "1.25 eV": 32, "1.5 eV": 30, "2 eV": 27, "3 eV": 21, "5 eV": 12}, "colour_CIELAB": {"L*": 78, "a*": 1, "b*": 3, "C*": 3}, "sunlight_absorbed_by_an_opaque_piece_percent": 44, "daylight_through_a_10_nm_film_percent": 18, "width_of_hyperbolic_range_eV": 0.0, "absorption_of_a_small_sphere_in_water_um2_per_um3": {"400 to 700 nm": 10, "700 to 1350 nm": 3.6}, "mean_interband_ε2_from_800_to_2500_nm": 37}, "ground_state": {"method": "r²SCAN", "program": "dft", "energy_above_hull_meV_per_atom": 96, "magnetic_order": "ferromagnetic"}, "notes_on_the_results": {"notes": ["The free electrons' plasma energy is 2.70 eV (2.8 across c and 2.4 along c). The plasmon is given for light polarised across c, where the crystal conducts best. That polarisation's ε₁ first rises through zero at 0.44 eV, but with an ε₂ of 68 that is too damped to count as a plasmon. The lowest zero that is sharp, or has little loss, is the plasmon at 18.69 eV.", "For light polarised across c, the ε₂ of the transitions between bands is already over 1 at 0.3 eV, the lowest energy that is looked at, so no onset is given. A clear window, in which it stays under 1 just above the plasmon, is looked for only where the plasmon lies under 5 eV.", "The absorption of a small sphere of it in water has no strong, clear peak between 0.5 and 5 eV, but rises to 43 μm² per μm³ by 5 eV. The sphere's plasmon needs ε₁ near −3.5 and a small ε₂.", "From 3.53 eV to 3.86 eV, ε₁ is negative for one polarisation and positive for another, and that is the widest of several such stretches. But to count as hyperbolic it has to be larger in size than ε₂ in both, and no such range is 0.05 eV wide. Within that stretch it comes nearest at 3.58 eV, where ε is 0.82 + 19i across c and −1.0 + 22i along c."]}, "run_times": {"this_property": ["r²SCAN single point with independent-particle optics (7 atoms, 864 k-points, 112 bands, k·p interpolation between the k-points, spin-polarised): 43 s on 16 vCPUs (AMD EPYC)."]}}